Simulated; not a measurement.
{"formula": "Mn2SiS4", "space_group": "Pnma", "property": "electronic permittivity and Born charges", "method": {"name": "HSE06 perturbation theory, with the ions held, on the structure from r²SCAN, in its magnetic order", "program": "dft", "known_error": "In our tests of HSE06 on 15 magnetic insulators, beside four in which it gave no value or didn't finish, the electronic permittivity was typically 6% from the measured one, and no crystal's mean error was much over 10%, except in two compounds of Eu, whose values were 20 and 51% too high."}, "notes": ["The indices and the reflectance, at normal incidence, hold well below the gap and above the vibrations, and the polarisability is by Clausius and Mossotti's relation. A single permittivity is a mean over directions, and the single index and the reflectance follow from the mean electronic permittivity. The principal indices are listed lowest first, and the birefringence is their spread.", "Tensors have x along a and y in the plane of a and b, and a Born tensor is that of the atom at its site's listed position, with a row for each direction of the field. An element's sites are numbered in the structure's order.", "The structure's stability wasn't tested in HSE06.", "The remaining notes are on the crystal's structure and ground state.", "r²SCAN can choose the wrong magnetic order, or give one to a crystal that really has none."], "caution": "Some of these results are doubtful; see the notes after them.", "values": {"electronic_permittivity": 5.65, "refractive_index": 2.38, "principal_refractive_indices": [2.338, 2.349, 2.443], "birefringence": 0.105, "reflectance_below_the_gap": 0.166, "electronic_polarisability_Å3_per_formula_unit": 20.0, "electronic_permittivity_tensor": [[5.47, 0, 0], [0, 5.52, 0], [0, 0, 5.97]], "born_charges_e": [{"site": "Mn1", "mean": 2.36, "tensor": [[2.0, -0.51, 0.16], [-0.43, 2.41, -0.31], [0.04, -0.11, 2.66]]}, {"site": "Mn2", "mean": 2.63, "tensor": [[2.91, 0, 0.11], [0, 2.62, 0], [-0.02, 0, 2.35]]}, {"site": "Si", "mean": 2.81, "tensor": [[2.32, 0, -0.04], [0, 2.52, 0], [-0.05, 0, 3.59]]}, {"site": "S1", "mean": -1.91, "tensor": [[-2.37, 0, 0.01], [0, -1.49, 0], [0.09, 0, -1.87]]}, {"site": "S2", "mean": -1.98, "tensor": [[-1.44, 0, -0.03], [0, -1.39, 0], [-0.02, 0, -3.1]]}, {"site": "S3", "mean": -1.95, "tensor": [[-1.71, 0.3, 0.05], [0.36, -2.33, 0.02], [-0.02, 0.09, -1.82]]}]}, "structure": {"cell": {"a": 12.618, "b": 7.379, "c": 5.921}, "sites": [["Mn", "4a", 0, 0, 0], ["Mn", "4c", 0.2293, 0.25, 0.4904], ["Si", "4c", 0.4102, 0.25, 0.9074], ["S", "4c", 0.0663, 0.25, 0.7373], ["S", "4c", 0.4075, 0.25, 0.2629], ["S", "8d", 0.1669, 0.5225, 0.2538]], "relaxed_in": "r²SCAN", "starting_structure": "a measured one from the Crystallography Open Database"}, "ground_state": {"method": "r²SCAN", "program": "dft", "energy_above_hull_meV_per_atom": 0, "magnetic_order": "antiferromagnetic"}, "notes_on_the_results": {"notes": ["The field's k-mesh was a little too coarse. So HSE06's response is corrected by half of the change that PBEsol+U shows from that mesh to a converged one, since HSE06's electronic permittivity changed by about that share in our tests. Uncorrected, the mean electronic permittivity is 5.61.", "Where the gap without exact exchange is narrow or closed, as it is here, HSE06's electronic permittivity can be far off.", "The remaining notes are on the crystal's structure and ground state.", "Without a U, the gap in r²SCAN of a compound with moments on an open d shell can be several times too narrow."]}, "run_times": {"this_property": ["HSE06 single point (28 atoms, 18 k-points, spin-polarised): 74 s on 16 vCPUs (AMD EPYC).", "HSE06 DFPT permittivity and Born charges with their ground state (28 atoms, 18 k-points, spin-polarised): 56 min on 32 vCPUs (AMD EPYC).", "PBEsol+U single point (28 atoms, 16 k-points, spin-polarised): 15 s on 4 vCPUs (Intel Xeon 6975P-C).", "PBEsol+U single point (28 atoms, 105 k-points, spin-polarised): 24 s on 16 vCPUs (AMD EPYC).", "PBEsol+U single point with band energies, 2 runs (28 atoms, 105 k-points, spin-polarised): 40 s (bands at 13 k-points) and 73 s (bands at 80 k-points) on 16 vCPUs (AMD EPYC).", "PBEsol+U DFPT permittivity and Born charges with their ground state (28 atoms, 18 k-points, spin-polarised): 4.7 min on 16 vCPUs (AMD EPYC).", "PBEsol+U DFPT permittivity and Born charges with their ground state (28 atoms, 36 k-points, 192-point k-mesh for the field's response in a reduced basis, spin-polarised): 6.5 min on 32 vCPUs (AMD EPYC).", "Together these used 35 vCPU-hours."]}}